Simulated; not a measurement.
{"formula": "CaAu6Zn2", "space_group": "P6/mmm", "property": "Bader charges", "method": {"name": "r²SCAN, with Bader's analysis of the density", "program": "our DFT code", "known_error": "In our tests on over 100 crystals, our DFT code's and VASP's mean charges of an element differed by 0.01 e in the median, and by about 0.3 e at most, in perchlorates, where our DFT code's match a calculation with all the electrons."}, "notes": ["A Bader charge is not an oxidation state: in a salt it's usually smaller, and in an alloy it also counts how the atoms share the space.", "Our own script averages the atoms' charges, and gives any maximum of the density on a bond between two like atoms of a non-metal or metalloid to those atoms.", "Electrons between the atoms, as in an electride, count as an atom's unless the density has a maximum there.", "The values leave out spin–orbit coupling."], "values": {"mean_charges_e": {"Ca": 1.48, "Au": -0.45, "Zn": 0.63}, "mean_basin_volumes_Å3": {"Ca": 13.5, "Au": 24.3, "Zn": 15.0}}, "structure": {"cell": {"a": 5.568, "c": 7.07}, "sites": [["Ca", "1a", 0, 0, 0], ["Au", "6i", 0.5, 0, 0.2063], ["Zn", "2d", "1/3", "2/3", 0.5]], "relaxed_in": "r²SCAN", "starting_structure": "a calculated one from the Alexandria database"}, "ground_state": {"method": "r²SCAN", "program": "our DFT code", "energy_above_hull_meV_per_atom": 100, "magnetic_order": "none"}, "run_times": {"this_property": ["Our DFT code, r²SCAN single point with Bader charges (9 atoms, 567 k-points): 44 s on 4 vCPUs (Intel Xeon)."]}}